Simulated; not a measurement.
{"series": "Core levels after adsorption of ZnMe2 on the metals, nitrides and oxides that meet in selective deposition", "what_changes": "the surface", "about": "These values are gathered from the members' own records, and the series may have further members that aren't given here. A pair of members is compared in the methods that have both. The methods disagree on it if two put it in opposite orders, each by more than any stated margin, and it's otherwise too close to tell if one is within that margin. Signs are counted likewise. A percentage is null where the mean size is within the margin. Agreement between methods doesn't show that they're right.", "quantities": [{"quantity": "Zn 2p3/2 binding energy from the Fermi level, in eV", "methods_and_checks": ["Plane-wave PAW DFT in VASP 6.6.1, as the difference of total energies with and without a core hole, corrected on a surface for the hole's periodic images. Each functional takes the same structure, which r²SCAN+rVV10 in our DFT code relaxed, mostly from a learned potential's proposal. Each element's binding energies are tied to one measured line, so the functionals' agreement on their size shows little, and it's their changes between members that test them. The runs have a frozen core, and on our test molecules r²SCAN's 2p shifts of Al, Si, P and S were on average 6 to 7% larger than all-electron PySCF's, by up to 0.6 eV, and some metals' were off by as large a share or more. A small shift whose initial- and final-state parts nearly cancel can be off by a larger one. A member with unlike atoms of an element gives the sort that its note names. Unless the quantity names an element, that atom can be of another element from one member to the next, as the one that binds comes first. Outside metals each face has its own zero, its vacuum level, so a change of binding energy between faces includes that of their potentials, and spectra wouldn't show it as it stands. Members can differ in their site and coverage, and their own records have the known errors."], "members": [{"member": "Ru(0001), with a quarter layer of O in hcp hollows (2×2)", "note": "2p3/2 of Zn in ZnMe2, bonded to 2 C, and to Ru of the surface; its sort is unchecked against measurements", "r²SCAN": 1021.32, "RPBE": 1021.29, "PBEsol": 1021.23}, {"member": "bare Mo(110)", "note": "2p3/2 of Zn in ZnMe2, bonded to 2 C, and to 4 Mo of the surface; its sort is unchecked against measurements", "r²SCAN": 1021.21, "RPBE": 1021.24, "PBEsol": 1021.24}, {"member": "bare TiN(100)", "note": "2p3/2 of Zn in ZnMe2, bonded to 2 C, and to N of the surface; its sort is unchecked against measurements", "r²SCAN": 1022.07, "RPBE": 1022.02, "PBEsol": 1021.97}], "agreement": {"margin": 0.1, "all methods": {"on_each_member's_sign": {"agree": 3, "disagree": 0}, "on_each_pair's_order": {"agree": 2, "disagree": 0, "too_close_to_tell": 1}}, "RPBE against r²SCAN": {"on_each_member's_sign": {"agree": 3, "disagree": 0}, "on_each_pair's_order": {"agree": 2, "disagree": 0, "too_close_to_tell": 1}, "mean_difference": -0.0167, "mean_absolute_difference_as_percent_of_the_mean_size": 0.0, "mean_absolute_difference_in_changes_between_members_as_percent_of_their_mean_size": 9.3}, "PBEsol against r²SCAN": {"on_each_member's_sign": {"agree": 3, "disagree": 0}, "on_each_pair's_order": {"agree": 2, "disagree": 0, "too_close_to_tell": 1}, "mean_difference": -0.0533, "mean_absolute_difference_as_percent_of_the_mean_size": 0.0, "mean_absolute_difference_in_changes_between_members_as_percent_of_their_mean_size": 15.1}}}, {"quantity": "shift from free ZnMe2's Zn bonded to 2 C, in eV", "methods_and_checks": ["Plane-wave PAW DFT in VASP 6.6.1, as the difference of total energies with and without a core hole, corrected on a surface for the hole's periodic images. Each functional takes the same structure, which r²SCAN+rVV10 in our DFT code relaxed, mostly from a learned potential's proposal. Each element's binding energies are tied to one measured line, so the functionals' agreement on their size shows little, and it's their changes between members that test them. The runs have a frozen core, and on our test molecules r²SCAN's 2p shifts of Al, Si, P and S were on average 6 to 7% larger than all-electron PySCF's, by up to 0.6 eV, and some metals' were off by as large a share or more. A small shift whose initial- and final-state parts nearly cancel can be off by a larger one. A member with unlike atoms of an element gives the sort that its note names. Unless the quantity names an element, that atom can be of another element from one member to the next, as the one that binds comes first. Outside metals each face has its own zero, its vacuum level, so a change of binding energy between faces includes that of their potentials, and spectra wouldn't show it as it stands. Members can differ in their site and coverage, and their own records have the known errors."], "members": [{"member": "Ru(0001), with a quarter layer of O in hcp hollows (2×2)", "note": "2p3/2 of Zn in ZnMe2, bonded to 2 C, and to Ru of the surface; counted from free ZnMe2's Zn bonded to 2 C; its sort is unchecked against measurements", "r²SCAN": -2.15, "RPBE": -2.26, "PBEsol": -2.12}, {"member": "bare Mo(110)", "note": "2p3/2 of Zn in ZnMe2, bonded to 2 C, and to 4 Mo of the surface; counted from free ZnMe2's Zn bonded to 2 C; its sort is unchecked against measurements", "r²SCAN": -2.84, "RPBE": -2.87, "PBEsol": -2.67}, {"member": "bare TiN(100)", "note": "2p3/2 of Zn in ZnMe2, bonded to 2 C, and to N of the surface; counted from free ZnMe2's Zn bonded to 2 C; its sort is unchecked against measurements", "r²SCAN": -3.91, "RPBE": -3.92, "PBEsol": -3.78}, {"member": "β-Si₃N₄(0001) with 6.0 NH₂ and 6.0 NH per nm²", "note": "2p3/2 of Zn in ZnMe2, bonded to 2 C, and to N of the surface; counted from free ZnMe2's Zn bonded to 2 C; its sort is unchecked against measurements", "r²SCAN": -3.21, "HSE06": -3.21, "PBEsol": -3.23}, {"member": "hydroxylated α-Al₂O₃(0001), with 15.3 bridging OH per nm²", "note": "2p3/2 of Zn in ZnMe2, bonded to 2 C, and to O of the surface; counted from free ZnMe2's Zn bonded to 2 C; its sort is unchecked against measurements", "r²SCAN": -2.46, "HSE06": -2.45, "PBEsol": -2.48}, {"member": "hydroxylated monoclinic HfO₂(-111), with 2.3 terminal OH and 2.3 bridging OH per nm²", "note": "2p3/2 of Zn in ZnMe2, bonded to 2 C, and to O and Hf of the surface; counted from free ZnMe2's Zn bonded to 2 C; its own record has a doubt; its sort is unchecked against measurements", "r²SCAN": -1.9, "HSE06": -1.86, "PBEsol": -1.95}], "agreement": {"margin": 0.1, "all methods": {"on_each_member's_sign": {"agree": 6, "disagree": 0}, "on_each_pair's_order": {"agree": 15, "disagree": 0}}, "PBEsol against r²SCAN": {"on_each_member's_sign": {"agree": 6, "disagree": 0}, "on_each_pair's_order": {"agree": 15, "disagree": 0}, "mean_difference": 0.04, "mean_absolute_difference_as_percent_of_the_mean_size": 2.6, "mean_absolute_difference_in_changes_between_members_as_percent_of_their_mean_size": 11.8}, "RPBE against r²SCAN": {"on_each_member's_sign": {"agree": 3, "disagree": 0}, "on_each_pair's_order": {"agree": 3, "disagree": 0}, "mean_difference": -0.05, "mean_absolute_difference_as_percent_of_the_mean_size": 1.7, "mean_absolute_difference_in_changes_between_members_as_percent_of_their_mean_size": 5.7}, "HSE06 against r²SCAN": {"on_each_member's_sign": {"agree": 3, "disagree": 0}, "on_each_pair's_order": {"agree": 3, "disagree": 0}, "mean_difference": 0.0167, "mean_absolute_difference_as_percent_of_the_mean_size": 0.7, "mean_absolute_difference_in_changes_between_members_as_percent_of_their_mean_size": 3.1}}}, {"quantity": "C 1s binding energy from the Fermi level, in eV", "methods_and_checks": ["Plane-wave PAW DFT in VASP 6.6.1, as the difference of total energies with and without a core hole, corrected on a surface for the hole's periodic images. Each functional takes the same structure, which r²SCAN+rVV10 in our DFT code relaxed, mostly from a learned potential's proposal. Each element's binding energies are tied to one measured line, so the functionals' agreement on their size shows little, and it's their changes between members that test them. The runs have a frozen core, and on our test molecules r²SCAN's 2p shifts of Al, Si, P and S were on average 6 to 7% larger than all-electron PySCF's, by up to 0.6 eV, and some metals' were off by as large a share or more. A small shift whose initial- and final-state parts nearly cancel can be off by a larger one. A member with unlike atoms of an element gives the sort that its note names. Unless the quantity names an element, that atom can be of another element from one member to the next, as the one that binds comes first. Outside metals each face has its own zero, its vacuum level, so a change of binding energy between faces includes that of their potentials, and spectra wouldn't show it as it stands. Members can differ in their site and coverage, and their own records have the known errors."], "members": [{"member": "Ru(0001), with a quarter layer of O in hcp hollows (2×2)", "note": "1s of C in ZnMe2, bonded to 3 H and Zn; its sort is unchecked against measurements", "r²SCAN": 282.8, "RPBE": 282.85, "PBEsol": 282.84}, {"member": "bare Mo(110)", "note": "1s of C in ZnMe2, bonded to 3 H and Zn, and to Mo of the surface; its sort is unchecked against measurements", "r²SCAN": 283.25, "RPBE": 283.34, "PBEsol": 283.37}, {"member": "bare TiN(100)", "note": "1s of C in ZnMe2, bonded to 3 H and Zn; its own record has a doubt; its sort is unchecked against measurements. With a hole in every cell the work function is under 2 eV, so the species probably draws too many electrons.", "r²SCAN": 284.47, "RPBE": 284.44, "PBEsol": 284.43}], "agreement": {"margin": 0.1, "all methods": {"on_each_member's_sign": {"agree": 3, "disagree": 0}, "on_each_pair's_order": {"agree": 3, "disagree": 0}}, "RPBE against r²SCAN": {"on_each_member's_sign": {"agree": 3, "disagree": 0}, "on_each_pair's_order": {"agree": 3, "disagree": 0}, "mean_difference": 0.0367, "mean_absolute_difference_as_percent_of_the_mean_size": 0.0, "mean_absolute_difference_in_changes_between_members_as_percent_of_their_mean_size": 7.2}, "PBEsol against r²SCAN": {"on_each_member's_sign": {"agree": 3, "disagree": 0}, "on_each_pair's_order": {"agree": 3, "disagree": 0}, "mean_difference": 0.04, "mean_absolute_difference_as_percent_of_the_mean_size": 0.0, "mean_absolute_difference_in_changes_between_members_as_percent_of_their_mean_size": 9.6}}}, {"quantity": "shift from free ZnMe2's C bonded to 3 H and Zn, in eV", "methods_and_checks": ["Plane-wave PAW DFT in VASP 6.6.1, as the difference of total energies with and without a core hole, corrected on a surface for the hole's periodic images. Each functional takes the same structure, which r²SCAN+rVV10 in our DFT code relaxed, mostly from a learned potential's proposal. Each element's binding energies are tied to one measured line, so the functionals' agreement on their size shows little, and it's their changes between members that test them. The runs have a frozen core, and on our test molecules r²SCAN's 2p shifts of Al, Si, P and S were on average 6 to 7% larger than all-electron PySCF's, by up to 0.6 eV, and some metals' were off by as large a share or more. A small shift whose initial- and final-state parts nearly cancel can be off by a larger one. A member with unlike atoms of an element gives the sort that its note names. Unless the quantity names an element, that atom can be of another element from one member to the next, as the one that binds comes first. Outside metals each face has its own zero, its vacuum level, so a change of binding energy between faces includes that of their potentials, and spectra wouldn't show it as it stands. Members can differ in their site and coverage, and their own records have the known errors."], "members": [{"member": "Ru(0001), with a quarter layer of O in hcp hollows (2×2)", "note": "1s of C in ZnMe2, bonded to 3 H and Zn; counted from free ZnMe2's C bonded to 3 H and Zn; its sort is unchecked against measurements", "r²SCAN": -1.55, "RPBE": -1.67, "PBEsol": -1.55}, {"member": "bare Mo(110)", "note": "1s of C in ZnMe2, bonded to 3 H and Zn, and to Mo of the surface; counted from free ZnMe2's C bonded to 3 H and Zn; its sort is unchecked against measurements", "r²SCAN": -1.67, "RPBE": -1.76, "PBEsol": -1.58}, {"member": "bare TiN(100)", "note": "1s of C in ZnMe2, bonded to 3 H and Zn; counted from free ZnMe2's C bonded to 3 H and Zn; its own record has a doubt; its sort is unchecked against measurements. With a hole in every cell the work function is under 2 eV, so the species probably draws too many electrons.", "r²SCAN": -2.38, "RPBE": -2.48, "PBEsol": -2.36}, {"member": "β-Si₃N₄(0001) with 6.0 NH₂ and 6.0 NH per nm²", "note": "1s of C in ZnMe2, bonded to 3 H and Zn; counted from free ZnMe2's C bonded to 3 H and Zn; its sort is unchecked against measurements", "r²SCAN": -2.36, "HSE06": -2.37, "PBEsol": -2.38}, {"member": "hydroxylated α-Al₂O₃(0001), with 15.3 bridging OH per nm²", "note": "1s of C in ZnMe2, bonded to 3 H and Zn; counted from free ZnMe2's C bonded to 3 H and Zn; its sort is unchecked against measurements", "r²SCAN": -1.62, "HSE06": -1.63, "PBEsol": -1.64}, {"member": "hydroxylated monoclinic HfO₂(-111), with 2.3 terminal OH and 2.3 bridging OH per nm²", "note": "1s of C in ZnMe2, bonded to 3 H and Zn, and to Hf of the surface; counted from free ZnMe2's C bonded to 3 H and Zn; its own record has a doubt; its sort is unchecked against measurements", "r²SCAN": -0.85, "HSE06": -0.8, "PBEsol": -0.89}], "agreement": {"margin": 0.1, "all methods": {"on_each_member's_sign": {"agree": 6, "disagree": 0}, "on_each_pair's_order": {"agree": 11, "disagree": 0, "too_close_to_tell": 4}}, "PBEsol against r²SCAN": {"on_each_member's_sign": {"agree": 6, "disagree": 0}, "on_each_pair's_order": {"agree": 11, "disagree": 0, "too_close_to_tell": 4}, "mean_difference": 0.005, "mean_absolute_difference_as_percent_of_the_mean_size": 1.8, "mean_absolute_difference_in_changes_between_members_as_percent_of_their_mean_size": 7.8}, "RPBE against r²SCAN": {"on_each_member's_sign": {"agree": 3, "disagree": 0}, "on_each_pair's_order": {"agree": 2, "disagree": 0, "too_close_to_tell": 1}, "mean_difference": -0.103, "mean_absolute_difference_as_percent_of_the_mean_size": 5.5, "mean_absolute_difference_in_changes_between_members_as_percent_of_their_mean_size": 3.6}, "HSE06 against r²SCAN": {"on_each_member's_sign": {"agree": 3, "disagree": 0}, "on_each_pair's_order": {"agree": 3, "disagree": 0}, "mean_difference": 0.01, "mean_absolute_difference_as_percent_of_the_mean_size": 1.4, "mean_absolute_difference_in_changes_between_members_as_percent_of_their_mean_size": 4.0}}}, {"quantity": "shift from the substrate's own line, of a surface atom that the species has changed, in eV", "methods_and_checks": ["Plane-wave PAW DFT in VASP 6.6.1, as the difference of total energies with and without a core hole, corrected on a surface for the hole's periodic images. Each functional takes the same structure, which r²SCAN+rVV10 in our DFT code relaxed, mostly from a learned potential's proposal. Each element's binding energies are tied to one measured line, so the functionals' agreement on their size shows little, and it's their changes between members that test them. The runs have a frozen core, and on our test molecules r²SCAN's 2p shifts of Al, Si, P and S were on average 6 to 7% larger than all-electron PySCF's, by up to 0.6 eV, and some metals' were off by as large a share or more. A small shift whose initial- and final-state parts nearly cancel can be off by a larger one. A member with unlike atoms of an element gives the sort that its note names. Unless the quantity names an element, that atom can be of another element from one member to the next, as the one that binds comes first. Outside metals each face has its own zero, its vacuum level, so a change of binding energy between faces includes that of their potentials, and spectra wouldn't show it as it stands. Members can differ in their site and coverage, and their own records have the known errors."], "members": [{"member": "Ru(0001), with a quarter layer of O in hcp hollows (2×2)", "note": "3d5/2 of surface Ru bonded to O and 9 Ru, and to Zn of the species; its sort is unchecked against measurements", "r²SCAN": -0.02, "RPBE": -0.03, "PBEsol": -0.02}, {"member": "bare Mo(110)", "note": "3d5/2 of surface Mo bonded to 10 Mo, and to Zn and C of the species; its sort is unchecked against measurements", "r²SCAN": -0.14, "RPBE": -0.16, "PBEsol": -0.15}, {"member": "bare TiN(100)", "note": "1s of surface N bonded to 5 Ti, and to Zn of the species; its sort is unchecked against measurements", "r²SCAN": -0.14, "RPBE": -0.13, "PBEsol": -0.14}, {"member": "β-Si₃N₄(0001) with 6.0 NH₂ and 6.0 NH per nm²", "note": "1s of surface N bonded to 2 H and Si, and to Zn of the species; its sort is unchecked against measurements", "r²SCAN": 2.05, "HSE06": 2.06, "PBEsol": 1.89}, {"member": "hydroxylated α-Al₂O₃(0001), with 15.3 bridging OH per nm²", "note": "1s of surface O bonded to H and 2 Al, and to Zn of the species; its sort is unchecked against measurements", "r²SCAN": 1.57, "HSE06": 1.59, "PBEsol": 1.46}, {"member": "hydroxylated monoclinic HfO₂(-111), with 2.3 terminal OH and 2.3 bridging OH per nm²", "note": "4f7/2 of surface Hf bonded to 6 O, and to C and Zn of the species; its own record has a doubt; its sort is unchecked against measurements", "r²SCAN": 0.18, "HSE06": 0.2, "PBEsol": 0.17}], "agreement": {"margin": 0.1, "all methods": {"on_each_member's_sign": {"agree": 5, "disagree": 0, "too_close_to_tell": 1}, "on_each_pair's_order": {"agree": 13, "disagree": 0, "too_close_to_tell": 2}}, "PBEsol against r²SCAN": {"on_each_member's_sign": {"agree": 5, "disagree": 0, "too_close_to_tell": 1}, "on_each_pair's_order": {"agree": 14, "disagree": 0, "too_close_to_tell": 1}, "mean_difference": -0.0483, "mean_absolute_difference_as_percent_of_the_mean_size": 7.1, "mean_absolute_difference_in_changes_between_members_as_percent_of_their_mean_size": 6.9}, "RPBE against r²SCAN": {"on_each_member's_sign": {"agree": 2, "disagree": 0, "too_close_to_tell": 1}, "on_each_pair's_order": {"agree": 1, "disagree": 0, "too_close_to_tell": 2}, "mean_difference": -0.00667, "mean_absolute_difference_as_percent_of_the_mean_size": 13.3, "mean_absolute_difference_in_changes_between_members_as_percent_of_their_mean_size": null}, "HSE06 against r²SCAN": {"on_each_member's_sign": {"agree": 3, "disagree": 0}, "on_each_pair's_order": {"agree": 3, "disagree": 0}, "mean_difference": 0.0167, "mean_absolute_difference_as_percent_of_the_mean_size": 1.3, "mean_absolute_difference_in_changes_between_members_as_percent_of_their_mean_size": 0.5}}}, {"quantity": "Zn 2p3/2 binding energy from the clean face's vacuum level, in eV", "methods_and_checks": ["Plane-wave PAW DFT in VASP 6.6.1, as the difference of total energies with and without a core hole, corrected on a surface for the hole's periodic images. Each functional takes the same structure, which r²SCAN+rVV10 in our DFT code relaxed, mostly from a learned potential's proposal. Each element's binding energies are tied to one measured line, so the functionals' agreement on their size shows little, and it's their changes between members that test them. The runs have a frozen core, and on our test molecules r²SCAN's 2p shifts of Al, Si, P and S were on average 6 to 7% larger than all-electron PySCF's, by up to 0.6 eV, and some metals' were off by as large a share or more. A small shift whose initial- and final-state parts nearly cancel can be off by a larger one. A member with unlike atoms of an element gives the sort that its note names. Unless the quantity names an element, that atom can be of another element from one member to the next, as the one that binds comes first. Outside metals each face has its own zero, its vacuum level, so a change of binding energy between faces includes that of their potentials, and spectra wouldn't show it as it stands. Members can differ in their site and coverage, and their own records have the known errors."], "members": [{"member": "β-Si₃N₄(0001) with 6.0 NH₂ and 6.0 NH per nm²", "note": "2p3/2 of Zn in ZnMe2, bonded to 2 C, and to N of the surface; its sort is unchecked against measurements", "r²SCAN": 1025.48, "HSE06": 1025.48, "PBEsol": 1025.42}, {"member": "hydroxylated α-Al₂O₃(0001), with 15.3 bridging OH per nm²", "note": "2p3/2 of Zn in ZnMe2, bonded to 2 C, and to O of the surface; its sort is unchecked against measurements", "r²SCAN": 1026.23, "HSE06": 1026.24, "PBEsol": 1026.17}, {"member": "hydroxylated monoclinic HfO₂(-111), with 2.3 terminal OH and 2.3 bridging OH per nm²", "note": "2p3/2 of Zn in ZnMe2, bonded to 2 C, and to O and Hf of the surface; its own record has a doubt; its sort is unchecked against measurements", "r²SCAN": 1026.79, "HSE06": 1026.82, "PBEsol": 1026.71}], "agreement": {"margin": 0.1, "all methods": {"on_each_member's_sign": {"agree": 3, "disagree": 0}, "on_each_pair's_order": {"agree": 3, "disagree": 0}}, "HSE06 against r²SCAN": {"on_each_member's_sign": {"agree": 3, "disagree": 0}, "on_each_pair's_order": {"agree": 3, "disagree": 0}, "mean_difference": 0.0133, "mean_absolute_difference_as_percent_of_the_mean_size": 0.0, "mean_absolute_difference_in_changes_between_members_as_percent_of_their_mean_size": 2.3}, "PBEsol against r²SCAN": {"on_each_member's_sign": {"agree": 3, "disagree": 0}, "on_each_pair's_order": {"agree": 3, "disagree": 0}, "mean_difference": -0.0667, "mean_absolute_difference_as_percent_of_the_mean_size": 0.0, "mean_absolute_difference_in_changes_between_members_as_percent_of_their_mean_size": 1.5}}}, {"quantity": "C 1s binding energy from the clean face's vacuum level, in eV", "methods_and_checks": ["Plane-wave PAW DFT in VASP 6.6.1, as the difference of total energies with and without a core hole, corrected on a surface for the hole's periodic images. Each functional takes the same structure, which r²SCAN+rVV10 in our DFT code relaxed, mostly from a learned potential's proposal. Each element's binding energies are tied to one measured line, so the functionals' agreement on their size shows little, and it's their changes between members that test them. The runs have a frozen core, and on our test molecules r²SCAN's 2p shifts of Al, Si, P and S were on average 6 to 7% larger than all-electron PySCF's, by up to 0.6 eV, and some metals' were off by as large a share or more. A small shift whose initial- and final-state parts nearly cancel can be off by a larger one. A member with unlike atoms of an element gives the sort that its note names. Unless the quantity names an element, that atom can be of another element from one member to the next, as the one that binds comes first. Outside metals each face has its own zero, its vacuum level, so a change of binding energy between faces includes that of their potentials, and spectra wouldn't show it as it stands. Members can differ in their site and coverage, and their own records have the known errors."], "members": [{"member": "β-Si₃N₄(0001) with 6.0 NH₂ and 6.0 NH per nm²", "note": "1s of C in ZnMe2, bonded to 3 H and Zn; its sort is unchecked against measurements", "r²SCAN": 287.2, "HSE06": 287.18, "PBEsol": 287.31}, {"member": "hydroxylated α-Al₂O₃(0001), with 15.3 bridging OH per nm²", "note": "1s of C in ZnMe2, bonded to 3 H and Zn; its sort is unchecked against measurements", "r²SCAN": 287.94, "HSE06": 287.92, "PBEsol": 288.05}, {"member": "hydroxylated monoclinic HfO₂(-111), with 2.3 terminal OH and 2.3 bridging OH per nm²", "note": "1s of C in ZnMe2, bonded to 3 H and Zn, and to Hf of the surface; its own record has a doubt; its sort is unchecked against measurements", "r²SCAN": 288.71, "HSE06": 288.76, "PBEsol": 288.8}], "agreement": {"margin": 0.1, "all methods": {"on_each_member's_sign": {"agree": 3, "disagree": 0}, "on_each_pair's_order": {"agree": 3, "disagree": 0}}, "HSE06 against r²SCAN": {"on_each_member's_sign": {"agree": 3, "disagree": 0}, "on_each_pair's_order": {"agree": 3, "disagree": 0}, "mean_difference": 0.00333, "mean_absolute_difference_as_percent_of_the_mean_size": 0.0, "mean_absolute_difference_in_changes_between_members_as_percent_of_their_mean_size": 4.6}, "PBEsol against r²SCAN": {"on_each_member's_sign": {"agree": 3, "disagree": 0}, "on_each_pair's_order": {"agree": 3, "disagree": 0}, "mean_difference": 0.103, "mean_absolute_difference_as_percent_of_the_mean_size": 0.0, "mean_absolute_difference_in_changes_between_members_as_percent_of_their_mean_size": 1.3}}}]}